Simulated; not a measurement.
{"formula": "Pb0.25Mn0.75Se", "space_group": "Fm-3m", "property": "random alloy", "of": {"alloy": "Pb1-xMnxSe", "x": 0.75}, "method": {"name": "r²SCAN+rVV10 on a special quasirandom cell of 64 atoms, at 0 K and without the entropy of mixing; the gap is HSE06's without spin–orbit coupling, from that cell's highest filled level to its lowest empty one", "program": "The DFT code, and icet 4.0 for the arrangement", "known_error": "In our tests on 44 magnetic insulators of 3d metals, HSE06 missed the measured gap, mostly an edge of absorption, by 0.7 eV on average, and was usually too wide."}, "notes": ["The gap is that of one small arrangement, whose outermost levels may lie on a few atoms, so it can differ in a larger cell.", "The cell's spins were started in the antiferromagnetic order that was found for MnSe. No other start was tried, so a lower state may exist, and a real alloy's spins may be disordered. The mixing energy is taken from each end member's own lowest state, which for PbSe has no moments.", "Without a U, r²SCAN's gap in a compound with moments on an open d shell can be several times too narrow, or missing.", "r²SCAN+rVV10 can choose the wrong magnetic order for an end member, or give one to a crystal that really has none.", "Spin–orbit coupling is left out, which may narrow the gap.", "The distances are means over each shared site's 6 nearest atoms.", "The formation energy is relative to antiferromagnetic δ-Mn (lower in r²SCAN+rVV10 than its usual form), fcc Pb and trigonal Se."], "values": {"band_gap_eV": 1.54, "mixing_energy_meV_per_atom": 57.6, "interaction_parameter_eV_per_shared_site": 0.615, "formation_energy_eV_per_atom": -0.787, "net_spin_moment_μB_per_atom": null, "mean_sizes_of_spin_moments_in_atomic_spheres_μB": {"Mn": 4.38}, "density_g_per_cm3": 6.47, "volume_Å3_per_atom": 22.06, "volume_above_vegards_law_percent": 1.5, "mean_nearest_neighbour_distances_Å": {"Pb–Se": 2.97, "Mn–Se": 2.76}}, "structure": {"cell": {"a": 5.609}, "sites": [[{"Pb": 0.25, "Mn": 0.75}, "4a", 0, 0, 0], ["Se", "4b", 0.5, 0.5, 0.5]], "relaxed_in": "r²SCAN+rVV10", "starting_structure": "one between the relaxed PbSe and MnSe, both begun in the structure of PbSe, which is a measured one from the Crystallography Open Database"}, "ground_state": {"method": "r²SCAN+rVV10", "program": "dft", "energy_above_hull_meV_per_atom": 78}, "notes_on_the_results": {"notes": ["Among measured and predicted phases the hull is of MnSe (P6_3/mmc) and PbSe (Fm-3m), and lies 20 meV per atom below the end members in this structure, from which the mixing energy is taken.", "The cell's net moment of 0.47 μB per atom doesn't count as a value, since it depends on how this one arrangement shares the atoms between the two directions of spin.", "The structure is the supercell's average, in PbSe's symmetry, and the atoms lie up to 0.42 Å from its sites. A learned potential took the relaxation's first steps, and DFT finished it."]}, "run_times": {"this_property": ["r²SCAN+rVV10 single point, 3 runs (2 atoms): from 3 s (6×6×6 k-mesh, spin-polarised) to 3 s (6×6×6 k-mesh) on 4 vCPUs (AMD EPYC 9R45), summing to 9 s.", "r²SCAN+rVV10 relaxation (2 atoms, 7×7×7 k-mesh, 4 steps): 10 s on 4 vCPUs (AMD EPYC 7R43).", "r²SCAN+rVV10 single point with band energies, 2 runs (2 atoms, 7×7×7 k-mesh): 3 s (bands at 73 k-points) and 3 s (bands at 3 k-points) on 4 vCPUs (Intel Xeon 6975P-C).", "r²SCAN+rVV10+SOC single point with band energies (2 atoms, 6×6×6 k-mesh, bands at 6 k-points): 4 s on 4 vCPUs (AMD EPYC 9R45).", "r²SCAN+rVV10+SOC single point with density of states (2 atoms, 13×13×13 k-mesh): 9 s on 4 vCPUs (AMD EPYC).", "The learned potential PET-OMat, first guess at the structure, which DFT may not use (2 atoms): 9 s on 4 vCPUs (Intel Xeon).", "r²SCAN+rVV10 single point, 13 runs (spin-polarised): from 5 s (2 atoms, 6×6×6 k-mesh) to 15 s (8 atoms, 432 k-points, light settings) on 4 vCPUs (AMD EPYC), summing to 1.8 min.", "r²SCAN+rVV10 single point (64 atoms, 36 k-points, spin-polarised): 3.6 min on 16 vCPUs (AMD EPYC).", "r²SCAN+rVV10 relaxation, 4 runs (spin-polarised): from 8 s (2 atoms, 6×6×6 k-mesh, 6 steps) to 12 s (2 atoms, 13×13×13 k-mesh, 6 steps) on 4 vCPUs (AMD EPYC), summing to 39 s.", "r²SCAN+rVV10 relaxation, 2 runs (spin-polarised): 6 s (2 atoms, 17×17×17 k-mesh, 2 steps) and 5.4 min (64 atoms, 3×3×3 k-mesh, 6 steps) on 16 vCPUs (AMD EPYC).", "r²SCAN+rVV10 single point with band energies, 2 runs (4 atoms, 500 k-points, spin-polarised): 7 s (bands at 8 k-points) and 15 s (bands at 99 k-points) on 4 vCPUs (AMD EPYC).", "r²SCAN+rVV10 single point with band energies, 2 runs (64 atoms, 36 k-points, spin-polarised): 8.0 min (bands at 39 k-points) and 14 min (bands at 81 k-points) on 16 vCPUs (AMD EPYC).", "The learned potential PET-OMat, relaxations of the shaken end members, with the choice of their supercell (64 atoms): 26 s on 4 vCPUs (AMD EPYC).", "icet and the learned potential PET-OMat, search for a special quasirandom structure, and its relaxation to start DFT from (64 atoms): 49 s on 4 vCPUs (AMD EPYC).", "HSE06 single point with band energies (64 atoms, 8 k-points, bands at 3 k-points, spin-polarised): 10 min on 32 vCPUs (AMD EPYC).", "PBEsol+U single point (64 atoms, 4 k-points, spin-polarised): 27 s on 16 vCPUs (AMD EPYC).", "HSE06 single point (64 atoms, 8 k-points, spin-polarised): 5.4 min on 32 vCPUs (AMD EPYC).", "Together these used 17 vCPU-hours.", "Of these, the runs added for a random alloy's supercell (methods run: r²SCAN+rVV10, a learned potential, HSE06, PBEsol+U) used 17 vCPU-hours.", "A calculation may also rest on runs that weren't added for it.", "Its runs, timed or not, include those on its pure end members."]}}